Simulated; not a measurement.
{"formula": "Ta4Mo3Cr", "space_group": "P4/mmm", "property": "Bader charges", "method": {"name": "r²SCAN, with Bader's analysis of the density", "program": "our DFT code", "known_error": "In our tests on over 100 crystals, our DFT code's and VASP's mean charges of an element differed by 0.01 e in the median, and by about 0.3 e at most, in perchlorates, where our DFT code's match a calculation with all the electrons."}, "notes": ["Sites are numbered by element in the order of the structure's list, and are given only where an element's atoms differ by 0.05 e or more.", "A Bader charge is not an oxidation state: in a salt it's usually smaller, and in an alloy it also counts how the atoms share the space.", "Our own script averages the atoms' charges, and gives any maximum of the density on a bond between two like atoms of a non-metal or metalloid to those atoms.", "Electrons between the atoms, as in an electride, count as an atom's unless the density has a maximum there.", "The values leave out spin–orbit coupling.", "The remaining notes are on the crystal's structure and ground state.", "r²SCAN puts the magnetic metals Cr, Fe and Co too low in energy beside many of their compounds, so one that has been made can seem unstable, most of all where that element is among its competing phases.", "r²SCAN can give a metal moments that are too large, or that the real one lacks, and can choose the wrong order."], "caution": "The crystal's structure or ground state is in some doubt; see the notes after the results.", "values": {"mean_charges_e": {"Ta": 0.5, "Mo": -0.59, "Cr": -0.25}, "charges_of_unlike_sites_e": {"Ta1": 0.56, "Ta2": 0.44}, "mean_basin_volumes_Å3": {"Ta": 15.7, "Mo": 17.6, "Cr": 13.9}}, "structure": {"cell": {"a": 3.191, "c": 12.742}, "sites": [["Ta", "2g", 0, 0, 0.127], ["Ta", "2g", 0, 0, 0.3799], ["Mo", "1c", 0.5, 0.5, 0], ["Mo", "2h", 0.5, 0.5, 0.2542], ["Cr", "1d", 0.5, 0.5, 0.5]], "relaxed_in": "r²SCAN", "starting_structure": "a calculated one from the Alexandria database"}, "ground_state": {"method": "r²SCAN", "program": "our DFT code", "energy_above_hull_meV_per_atom": 49, "magnetic_order": "ferromagnetic", "kind_of_order_is_decided_in_this_method": false}, "notes_on_the_results": {"notes": ["The remaining notes are on the crystal's structure and ground state.", "The magnetic order is undecided, since the lowest states are too close to rank with confidence."]}, "run_times": {"this_property": ["Our DFT code, r²SCAN single point with Bader charges (8 atoms, 1,024 k-points, spin-polarised): 45 s on 16 vCPUs (AMD EPYC)."]}}